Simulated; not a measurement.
{"material": "amorphous CaHfO₃ on Si", "family": "amorphous insulators on silicon, germanium and other cubic channels", "design": {"channel": "Si", "host": "Hf", "guest": "Ca", "share": 0.5, "nitrogen": 0}, "what": "one periodic stack of amorphous CaHfO₃ and Si(001), with two interfaces", "formula": "Ca23Hf23O85Si88", "method": "A stack is periodic, with two abrupt interfaces on Si(001), and has no native oxide, interlayer, hydrogen or fixed charge. The insulator has just enough extra anions to take the electrons of the faces' cut bonds. The insulator was melted and quenched between the faces by the learned potential PET-MAD, with every mass set to 25 u, under restraints that keep the channel whole, its back bonds free of anions, the anions apart and the film unpolarised. Then r²SCAN relaxed it for up to about eight steps at one k-point, with the channel's inner planes held, and lined up the two sides by the potentials at their atoms. The insulator's edges are medians over 6 cells of the glass alone, which PET-MAD quenched and r²SCAN relaxed. They are from PBE0 with 1/ε∞ of exact exchange, in one snapshot of PET-MAD's zero-point and 300 K vibrations. The channel's edges are HSE06's at r²SCAN's lattice, with the valence edge raised as spin–orbit coupling raises r²SCAN's. The code is our DFT code, but for the channel's lattice and spin–orbit shift and the glass's ε∞, which are VASP's.", "check_against_measurements": {"summary": "This method failed its check, against internal photoemission from one group on 12 channels and photoemission from seven groups on silicon. Between channels, a change in the insulator's conduction edge over the channel's valence edge was 0.68 eV off (root mean square), where 0.5 was allowed and predicting no change gives 0.70. A change of insulator was 0.69 eV off for electrons, against 0.64, and 0.87 for holes, against 0.92. Without silica, both were about twice as far off as predicting no change. Against internal photoemission, the conduction edges of insulators other than silica lay 0.5 eV too low on silicon, on average, and 0.5 eV too high on germanium. Barriers for holes were 0.7 eV too high on average, and Al₂O₃'s and HfO₂'s on silicon 0.9 to 2.3 eV too high. Nine of the alloy channels weren't compared, SiGe among them. The channel's gap, which the barrier for electrons subtracts, is unchecked, as are the density, the permittivity and the bonds.", "properties": {}}, "caveats": ["The potential feels no long-range field, and it sets where the ions near the interface end up, and so the interface's dipole. Melting eight pairs again in r²SCAN moved their mean barriers by up to 0.7 eV, and the standard errors leave that out.", "A stack has a gap if r²SCAN gives it over 0.3 eV at its one k-point. The others are averaged in, and the mean is unsound if they are the majority.", "By our own rule, a cell is partly crystallised if its cations' strongest Bragg peak is over half a perfect crystal's. Glassy ones have 0.15 to 0.4 of it, and some lie between.", "The hybrid's gaps of these glasses can miss those of real films by about 2 eV either way. Silica's is 9.9 eV against a measured 8.9 (Afanas'ev and Stesmans, 2000)."], "against_photoemission": "This very pair wasn't compared. In the check's Al₂Hf₂O₇ on Si, the insulator's conduction edge over the channel's valence edge is 0.76 eV below one group's measured value, and the barrier for holes is 1.77 eV above one group's measured value. In the check's HfO₂ on Si, the insulator's conduction edge over the channel's valence edge is 0.65 eV below the median of 3 series of measurements (whose values span 0.1 eV), and the barrier for holes is 1.12 eV above the median of 6 series of measurements (whose values span 0.6 eV). In the check's Hf₀.₇Si₀.₃O₂ on Si, the insulator's conduction edge over the channel's valence edge is 0.37 eV below the median of 2 series of measurements (whose values span 0.5 eV), and the barrier for holes is 1.20 eV above the median of 2 series of measurements (whose values span 0.6 eV). In the check's Hf₀.₉Si₀.₁O₂ on Si, the insulator's conduction edge over the channel's valence edge is 0.25 eV below one group's measured value, and the barrier for holes is 0.63 eV above one group's measured value. This design may miss by another amount.", "this_stack": {"electron_barrier_ev": 1.255, "hole_barrier_ev": 3.57, "r2scan_gap_at_one_k_point_ev": 1.207}, "mean_of_all_stacks": {"electron_barrier_ev": 1.688, "hole_barrier_ev": 3.138, "percent_with_a_gap": 100.0}, "partly_crystallised": false, "strongest_bragg_peak_of_the_cations": 0.242, "mean_atom_of_the_channel_faces": {"bonds_to_insulator_anions": 2.0, "bonds_to_insulator_cations": 0.0, "bonds_along_the_face": 0.0, "share_with_under_four_bonds": 0.0}, "largest_force_left_ev_angstrom": 0.341, "quench_ps": 13.8, "structure_from_learned_potential": {"lattice_angstrom": [[10.88, 0.0, 0.0], [0.0, 10.88, 0.0], [0.0, 0.0, 33.395]], "sites_fractional": [["Si", 0.0225, 0.02, 0.4102], ["Si", 0.2234, 0.2347, 0.4146], ["Si", 0.9693, 0.4903, 0.4128], ["Si", 0.2609, 0.7609, 0.3997], ["Si", 0.4794, 0.9585, 0.4103], ["Si", 0.7725, 0.266, 0.4119], ["Si", 0.5155, 0.5268, 0.4039], ["Si", 0.738, 0.7308, 0.4025], ["Si", 0.1206, 0.3779, 0.3718], ["Si", 0.3743, 0.1235, 0.3742], ["Si", 0.1233, 0.8834, 0.3651], ["Si", 0.3773, 0.626, 0.3608], ["Si", 0.6257, 0.3701, 0.3699], ["Si", 0.8807, 0.1303, 0.3685], ["Si", 0.6252, 0.8761, 0.3649], ["Si", 0.8764, 0.6196, 0.3643], ["Si", 0.0027, 0.2537, 0.3268], ["Si", 0.2542, 0.0063, 0.3268], ["Si", 0.0006, 0.7516, 0.3258], ["Si", 0.2454, 0.4955, 0.3264], ["Si", 0.4973, 0.2466, 0.3293], ["Si", 0.7541, 0.0047, 0.3268], ["Si", 0.5033, 0.7528, 0.3231], ["Si", 0.7464, 0.4947, 0.3258], ["Si", 0.125, 0.125, 0.2851], ["Si", 0.375, 0.375, 0.2851], ["Si", 0.125, 0.625, 0.2851], ["Si", 0.375, 0.875, 0.2851], ["Si", 0.625, 0.125, 0.2851], ["Si", 0.875, 0.375, 0.2851], ["Si", 0.625, 0.625, 0.2851], ["Si", 0.875, 0.875, 0.2851], ["Si", 0.0, 0.0, 0.2443], ["Si", 0.25, 0.25, 0.2443], ["Si", 0.0, 0.5, 0.2443], ["Si", 0.25, 0.75, 0.2443], ["Si", 0.5, 0.0, 0.2443], ["Si", 0.75, 0.25, 0.2443], ["Si", 0.5, 0.5, 0.2443], ["Si", 0.75, 0.75, 0.2443], ["Si", 0.125, 0.375, 0.2036], ["Si", 0.375, 0.125, 0.2036], ["Si", 0.125, 0.875, 0.2036], ["Si", 0.375, 0.625, 0.2036], ["Si", 0.625, 0.375, 0.2036], ["Si", 0.875, 0.125, 0.2036], ["Si", 0.625, 0.875, 0.2036], ["Si", 0.875, 0.625, 0.2036], ["Si", 0.0, 0.25, 0.1629], ["Si", 0.25, 0.0, 0.1629], ["Si", 0.0, 0.75, 0.1629], ["Si", 0.25, 0.5, 0.1629], ["Si", 0.5, 0.25, 0.1629], ["Si", 0.75, 0.0, 0.1629], ["Si", 0.5, 0.75, 0.1629], ["Si", 0.75, 0.5, 0.1629], ["Si", 0.125, 0.125, 0.1222], ["Si", 0.375, 0.375, 0.1222], ["Si", 0.125, 0.625, 0.1222], ["Si", 0.375, 0.875, 0.1222], ["Si", 0.625, 0.125, 0.1222], ["Si", 0.875, 0.375, 0.1222], ["Si", 0.625, 0.625, 0.1222], ["Si", 0.875, 0.875, 0.1222], ["Si", 0.0058, 0.9925, 0.0824], ["Si", 0.2547, 0.2474, 0.0794], ["Si", 0.9961, 0.4986, 0.0815], ["Si", 0.2526, 0.754, 0.0825], ["Si", 0.5008, 0.0001, 0.0786], ["Si", 0.753, 0.2499, 0.0808], ["Si", 0.5038, 0.4951, 0.0814], ["Si", 0.7519, 0.7523, 0.0804], ["Si", 0.1179, 0.3696, 0.0414], ["Si", 0.3855, 0.1296, 0.0345], ["Si", 0.1363, 0.8783, 0.0394], ["Si", 0.3804, 0.6298, 0.0444], ["Si", 0.6304, 0.3748, 0.0384], ["Si", 0.8811, 0.1157, 0.0437], ["Si", 0.6318, 0.8772, 0.0374], ["Si", 0.8774, 0.627, 0.0397], ["Si", 0.0193, 0.2148, 0.0014], ["Si", 0.2389, 0.0216, 0.9953], ["Si", 0.0322, 0.7288, 0.0021], ["Si", 0.2308, 0.5219, 0.0097], ["Si", 0.5379, 0.2345, 0.9923], ["Si", 0.7456, 0.022, 0.9976], ["Si", 0.522, 0.7283, 0.0008], ["Si", 0.7346, 0.521, 0.9983], ["O", 0.5146, 0.0243, 0.9138], ["O", 0.6467, 0.1311, 0.9869], ["Ca", 0.898, 0.519, 0.9045], ["O", 0.4642, 0.2672, 0.8399], ["Ca", 0.7423, 0.0685, 0.5698], ["Ca", 0.0877, 0.325, 0.8534], ["O", 0.9893, 0.7868, 0.9604], ["O", 0.0058, 0.6757, 0.7671], ["O", 0.9134, 0.9733, 0.5874], ["O", 0.9512, 0.436, 0.7266], ["Ca", 0.3128, 0.3989, 0.785], ["Hf", 0.551, 0.32, 0.8894], ["O", 0.0944, 0.3399, 0.5571], ["Ca", 0.3777, 0.4982, 0.6499], ["Hf", 0.2804, 0.4491, 0.9164], ["O", 0.4598, 0.3179, 0.7499], ["Ca", 0.5857, 0.8375, 0.7929], ["Hf", 0.2023, 0.0923, 0.9016], ["O", 0.1947, 0.4964, 0.7357], ["Ca", 0.983, 0.4524, 0.5961], ["O", 0.0295, 0.0472, 0.9084], ["Hf", 0.096, 0.9427, 0.5871], ["Hf", 0.2964, 0.7384, 0.5572], ["O", 0.3083, 0.7159, 0.8931], ["Hf", 0.0243, 0.1685, 0.7709], ["Hf", 0.899, 0.8413, 0.9121], ["O", 0.1031, 0.0027, 0.7707], ["O", 0.7386, 0.19, 0.4508], ["O", 0.5683, 0.4239, 0.6525], ["Ca", 0.4232, 0.1959, 0.6998], ["Ca", 0.7652, 0.568, 0.4735], ["O", 0.9311, 0.2345, 0.9631], ["O", 0.3218, 0.6437, 0.5095], ["O", 0.6151, 0.1239, 0.7328], ["O", 0.7014, 0.1895, 0.8818], ["O", 0.1782, 0.0819, 0.5605], ["O", 0.1051, 0.5509, 0.6583], ["Hf", 0.4427, 0.8388, 0.7034], ["Ca", 0.9665, 0.8507, 0.8032], ["O", 0.3044, 0.4588, 0.973], ["O", 0.7203, 0.9361, 0.5227], ["O", 0.9132, 0.1908, 0.8162], ["Ca", 0.4748, 0.7199, 0.472], ["O", 0.0111, 0.3079, 0.6454], ["Hf", 0.1945, 0.721, 0.6461], ["O", 0.1911, 0.5552, 0.8143], ["O", 0.7752, 0.2208, 0.6638], ["O", 0.5843, 0.0282, 0.8163], ["O", 0.1362, 0.1298, 0.9841], ["O", 0.6866, 0.4354, 0.8743], ["O", 0.7895, 0.7062, 0.9069], ["O", 0.3079, 0.9721, 0.8698], ["O", 0.6206, 0.6198, 0.9872], ["O", 0.6649, 0.9059, 0.6067], ["O", 0.5728, 0.1643, 0.5992], ["Hf", 0.6647, 0.298, 0.6252], ["Hf", 0.1695, 0.6839, 0.8584], ["Ca", 0.0363, 0.7708, 0.4738], ["O", 0.465, 0.8219, 0.5582], ["Hf", 0.5276, 0.1889, 0.7878], ["O", 0.2442, 0.2978, 0.4579], ["Hf", 0.9498, 0.1474, 0.6716], ["O", 0.1655, 0.7941, 0.7006], ["Ca", 0.9653, 0.6654, 0.7005], ["O", 0.7789, 0.4792, 0.9553], ["O", 0.5081, 0.2856, 0.9477], ["O", 0.009, 0.769, 0.8692], ["O", 0.1221, 0.1251, 0.426], ["O", 0.0877, 0.0581, 0.6422], ["O", 0.5472, 0.9549, 0.4525], ["Ca", 0.6082, 0.6188, 0.9127], ["O", 0.3722, 0.8504, 0.4177], ["O", 0.4036, 0.8118, 0.7595], ["Hf", 0.8377, 0.8393, 0.6269], ["O", 0.1952, 0.6971, 0.4373], ["O", 0.8176, 0.9741, 0.8772], ["O", 0.2599, 0.8635, 0.6105], ["O", 0.276, 0.3257, 0.6653], ["Ca", 0.6966, 0.582, 0.6261], ["O", 0.8098, 0.9901, 0.9542], ["Hf", 0.7992, 0.3219, 0.8381], ["O", 0.6287, 0.6282, 0.4179], ["Hf", 0.4132, 0.8684, 0.9095], ["O", 0.686, 0.2951, 0.7927], ["O", 0.4765, 0.7711, 0.9566], ["O", 0.9175, 0.303, 0.8883], ["Hf", 0.1181, 0.3906, 0.6913], ["O", 0.3629, 0.0904, 0.7742], ["O", 0.9916, 0.5565, 0.4561], ["Ca", 0.7519, 0.9814, 0.4596], ["O", 0.8776, 0.1399, 0.7321], ["O", 0.2783, 0.6146, 0.6005], ["O", 0.4441, 0.4751, 0.8938], ["O", 0.1324, 0.8174, 0.5409], ["O", 0.7863, 0.897, 0.7723], ["O", 0.6352, 0.6657, 0.5104], ["Hf", 0.7436, 0.9906, 0.7249], ["O", 0.8031, 0.7632, 0.445], ["Ca", 0.7438, 0.3054, 0.7287], ["Hf", 0.6528, 0.797, 0.5506], ["Hf", 0.6358, 0.0031, 0.8719], ["O", 0.2345, 0.2757, 0.9045], ["O", 0.8554, 0.971, 0.675], ["O", 0.7846, 0.7099, 0.5826], ["Hf", 0.8742, 0.144, 0.9147], ["O", 0.6172, 0.861, 0.7111], ["O", 0.1271, 0.52, 0.8929], ["O", 0.278, 0.979, 0.949], ["O", 0.5542, 0.8266, 0.8695], ["Ca", 0.1751, 0.2301, 0.6074], ["O", 0.9719, 0.9584, 0.4507], ["O", 0.7732, 0.4073, 0.5956], ["O", 0.1321, 0.6203, 0.9905], ["O", 0.8578, 0.3897, 0.4249], ["O", 0.0925, 0.199, 0.7113], ["O", 0.3829, 0.6956, 0.6718], ["Ca", 0.4616, 0.9738, 0.6088], ["O", 0.3849, 0.9954, 0.6786], ["O", 0.804, 0.6988, 0.6644], ["O", 0.1622, 0.1264, 0.841], ["O", 0.1185, 0.3204, 0.7862], ["O", 0.1938, 0.8175, 0.8151], ["O", 0.444, 0.5141, 0.4455], ["Ca", 0.2245, 0.7027, 0.7587], ["Hf", 0.033, 0.4982, 0.7776], ["Ca", 0.2465, 0.5098, 0.4665], ["O", 0.921, 0.458, 0.8243], ["Ca", 0.1307, 0.2067, 0.5098], ["O", 0.0274, 0.7881, 0.6271], ["Hf", 0.2532, 0.9974, 0.8107], ["Ca", 0.1821, 0.9977, 0.7007]]}, "structure_after_r2scan": {"lattice_angstrom": [[10.88, 0.0, 0.0], [0.0, 10.88, 0.0], [0.0, 0.0, 33.395]], "sites_fractional": [["Si", 0.0175, 0.0226, 0.4095], ["Si", 0.2181, 0.2364, 0.4144], ["Si", 0.9652, 0.4884, 0.4117], ["Si", 0.2577, 0.7633, 0.3997], ["Si", 0.4764, 0.9594, 0.4104], ["Si", 0.7688, 0.2652, 0.4114], ["Si", 0.5111, 0.5288, 0.4035], ["Si", 0.7349, 0.7312, 0.4017], ["Si", 0.1182, 0.3782, 0.3714], ["Si", 0.3714, 0.1249, 0.3752], ["Si", 0.1199, 0.8846, 0.3652], ["Si", 0.374, 0.6279, 0.3608], ["Si", 0.6214, 0.3704, 0.3705], ["Si", 0.8775, 0.1317, 0.368], ["Si", 0.6224, 0.8784, 0.365], ["Si", 0.8732, 0.6197, 0.3638], ["Si", 0.0016, 0.2529, 0.3263], ["Si", 0.2533, 0.0062, 0.327], ["Si", 0.9997, 0.751, 0.3257], ["Si", 0.2448, 0.4955, 0.3261], ["Si", 0.4957, 0.246, 0.3291], ["Si", 0.753, 0.0042, 0.3265], ["Si", 0.5027, 0.7525, 0.3231], ["Si", 0.7443, 0.493, 0.3257], ["Si", 0.125, 0.125, 0.2851], ["Si", 0.375, 0.375, 0.2851], ["Si", 0.125, 0.625, 0.2851], ["Si", 0.375, 0.875, 0.2851], ["Si", 0.625, 0.125, 0.2851], ["Si", 0.875, 0.375, 0.2851], ["Si", 0.625, 0.625, 0.2851], ["Si", 0.875, 0.875, 0.2851], ["Si", 0.0, 0.0, 0.2443], ["Si", 0.25, 0.25, 0.2443], ["Si", 0.0, 0.5, 0.2443], ["Si", 0.25, 0.75, 0.2443], ["Si", 0.5, 0.0, 0.2443], ["Si", 0.75, 0.25, 0.2443], ["Si", 0.5, 0.5, 0.2443], ["Si", 0.75, 0.75, 0.2443], ["Si", 0.125, 0.375, 0.2036], ["Si", 0.375, 0.125, 0.2036], ["Si", 0.125, 0.875, 0.2036], ["Si", 0.375, 0.625, 0.2036], ["Si", 0.625, 0.375, 0.2036], ["Si", 0.875, 0.125, 0.2036], ["Si", 0.625, 0.875, 0.2036], ["Si", 0.875, 0.625, 0.2036], ["Si", 0.0, 0.25, 0.1629], ["Si", 0.25, 0.0, 0.1629], ["Si", 0.0, 0.75, 0.1629], ["Si", 0.25, 0.5, 0.1629], ["Si", 0.5, 0.25, 0.1629], ["Si", 0.75, 0.0, 0.1629], ["Si", 0.5, 0.75, 0.1629], ["Si", 0.75, 0.5, 0.1629], ["Si", 0.125, 0.125, 0.1222], ["Si", 0.375, 0.375, 0.1222], ["Si", 0.125, 0.625, 0.1222], ["Si", 0.375, 0.875, 0.1222], ["Si", 0.625, 0.125, 0.1222], ["Si", 0.875, 0.375, 0.1222], ["Si", 0.625, 0.625, 0.1222], ["Si", 0.875, 0.875, 0.1222], ["Si", 0.0036, 0.9938, 0.0825], ["Si", 0.2524, 0.2482, 0.0795], ["Si", 0.9948, 0.4989, 0.0813], ["Si", 0.2507, 0.7548, 0.0825], ["Si", 0.499, 0.0008, 0.0791], ["Si", 0.7506, 0.2511, 0.0811], ["Si", 0.5017, 0.4961, 0.0816], ["Si", 0.7514, 0.7516, 0.0807], ["Si", 0.1145, 0.3682, 0.0409], ["Si", 0.3808, 0.1287, 0.0349], ["Si", 0.1303, 0.8766, 0.0393], ["Si", 0.3765, 0.629, 0.0444], ["Si", 0.6252, 0.3736, 0.0386], ["Si", 0.876, 0.1158, 0.044], ["Si", 0.6278, 0.8756, 0.0384], ["Si", 0.8728, 0.6251, 0.0393], ["Si", 0.0115, 0.2142, 0.0012], ["Si", 0.2318, 0.0215, 0.9968], ["Si", 0.0267, 0.7267, 0.0019], ["Si", 0.2276, 0.5212, 0.0097], ["Si", 0.5324, 0.2321, 0.9931], ["Si", 0.7393, 0.0202, 0.999], ["Si", 0.5167, 0.7289, 0.0015], ["Si", 0.7262, 0.5199, 0.9986], ["O", 0.4863, 0.0334, 0.9062], ["O", 0.6409, 0.1282, 0.9862], ["Ca", 0.8885, 0.5112, 0.9064], ["O", 0.4497, 0.2543, 0.8373], ["Ca", 0.7315, 0.0696, 0.5686], ["Ca", 0.0721, 0.3189, 0.8547], ["O", 0.9821, 0.7804, 0.9594], ["O", 0.0016, 0.6691, 0.7623], ["O", 0.9016, 0.9738, 0.5883], ["O", 0.9415, 0.4315, 0.7262], ["Ca", 0.305, 0.3878, 0.7898], ["Hf", 0.5328, 0.3058, 0.8887], ["O", 0.0634, 0.3409, 0.5561], ["Ca", 0.3658, 0.5, 0.649], ["Hf", 0.2669, 0.448, 0.9162], ["O", 0.4104, 0.2753, 0.7499], ["Ca", 0.572, 0.8343, 0.7847], ["Hf", 0.1877, 0.0888, 0.9036], ["O", 0.1919, 0.484, 0.7364], ["Ca", 0.9569, 0.4542, 0.5966], ["O", 0.0154, 0.0464, 0.9085], ["Hf", 0.0842, 0.9465, 0.5857], ["Hf", 0.286, 0.7396, 0.5565], ["O", 0.2999, 0.7047, 0.8946], ["Hf", 0.0155, 0.1631, 0.7718], ["Hf", 0.8882, 0.8356, 0.912], ["O", 0.0935, 0.9967, 0.7709], ["O", 0.7379, 0.1882, 0.4507], ["O", 0.5462, 0.3996, 0.6604], ["Ca", 0.4403, 0.2048, 0.6906], ["Ca", 0.7597, 0.5664, 0.4711], ["O", 0.9241, 0.2339, 0.9625], ["O", 0.3164, 0.6391, 0.511], ["O", 0.6133, 0.1338, 0.7311], ["O", 0.6872, 0.1827, 0.8813], ["O", 0.1547, 0.0864, 0.5578], ["O", 0.0973, 0.5537, 0.6616], ["Hf", 0.433, 0.8196, 0.698], ["Ca", 0.9588, 0.8384, 0.8004], ["O", 0.3005, 0.4604, 0.9722], ["O", 0.7149, 0.9334, 0.5228], ["O", 0.8968, 0.1884, 0.8143], ["Ca", 0.4666, 0.7203, 0.4714], ["O", 0.0026, 0.3093, 0.6454], ["Hf", 0.1729, 0.7224, 0.6434], ["O", 0.176, 0.5496, 0.8148], ["O", 0.7724, 0.2262, 0.6631], ["O", 0.5971, 0.0211, 0.8132], ["O", 0.1281, 0.1281, 0.984], ["O", 0.6665, 0.4254, 0.8737], ["O", 0.7811, 0.6986, 0.9059], ["O", 0.2724, 0.9504, 0.873], ["O", 0.6143, 0.6207, 0.9867], ["O", 0.6538, 0.9126, 0.606], ["O", 0.5676, 0.1698, 0.5998], ["Hf", 0.6562, 0.3036, 0.6268], ["Hf", 0.1599, 0.6793, 0.8595], ["Ca", 0.0233, 0.7695, 0.4693], ["O", 0.455, 0.8225, 0.5573], ["Hf", 0.5154, 0.1726, 0.7858], ["O", 0.2348, 0.3006, 0.4581], ["Hf", 0.944, 0.1466, 0.6716], ["O", 0.2273, 0.7948, 0.6959], ["Ca", 0.9339, 0.6376, 0.6999], ["O", 0.7665, 0.4737, 0.9554], ["O", 0.5007, 0.2821, 0.9483], ["O", 0.0013, 0.7695, 0.8684], ["O", 0.1163, 0.1274, 0.4263], ["O", 0.0824, 0.0583, 0.6418], ["O", 0.5427, 0.9533, 0.4531], ["Ca", 0.5966, 0.6119, 0.9119], ["O", 0.3689, 0.8519, 0.418], ["O", 0.4179, 0.7452, 0.7514], ["Hf", 0.8202, 0.8424, 0.6274], ["O", 0.1941, 0.7008, 0.4382], ["O", 0.8039, 0.9693, 0.8789], ["O", 0.2454, 0.8651, 0.6095], ["O", 0.2653, 0.3254, 0.6611], ["Ca", 0.649, 0.6036, 0.634], ["O", 0.8026, 0.9852, 0.9557], ["Hf", 0.7804, 0.318, 0.8374], ["O", 0.6253, 0.6294, 0.4176], ["Hf", 0.3991, 0.8663, 0.9103], ["O", 0.6641, 0.2975, 0.7915], ["O", 0.4686, 0.7766, 0.958], ["O", 0.8998, 0.2984, 0.8875], ["Hf", 0.1157, 0.383, 0.6919], ["O", 0.3724, 0.0321, 0.7805], ["O", 0.9898, 0.5538, 0.4552], ["Ca", 0.7466, 0.98, 0.4589], ["O", 0.8729, 0.139, 0.7315], ["O", 0.261, 0.618, 0.601], ["O", 0.4269, 0.4622, 0.891], ["O", 0.1201, 0.8155, 0.5414], ["O", 0.7862, 0.8887, 0.7688], ["O", 0.6316, 0.6678, 0.5089], ["Hf", 0.7365, 0.9921, 0.7244], ["O", 0.8023, 0.7615, 0.4444], ["Ca", 0.7443, 0.3044, 0.73], ["Hf", 0.6423, 0.7954, 0.5499], ["Hf", 0.6233, 0.9949, 0.87], ["O", 0.2197, 0.274, 0.9058], ["O", 0.8417, 0.9759, 0.6738], ["O", 0.7637, 0.7095, 0.5862], ["Hf", 0.8583, 0.1399, 0.9156], ["O", 0.5961, 0.8794, 0.715], ["O", 0.1114, 0.5167, 0.8925], ["O", 0.2702, 0.9785, 0.9506], ["O", 0.542, 0.8221, 0.8723], ["Ca", 0.1578, 0.236, 0.6045], ["O", 0.965, 0.9615, 0.4501], ["O", 0.7485, 0.4316, 0.6005], ["O", 0.1281, 0.6191, 0.9903], ["O", 0.8533, 0.3894, 0.4251], ["O", 0.0875, 0.1973, 0.7116], ["O", 0.4525, 0.6873, 0.6583], ["Ca", 0.4541, 0.9751, 0.6088], ["O", 0.389, 0.9969, 0.6757], ["O", 0.7787, 0.7098, 0.6678], ["O", 0.1542, 0.1262, 0.8419], ["O", 0.1064, 0.316, 0.7873], ["O", 0.1877, 0.8038, 0.813], ["O", 0.4394, 0.5172, 0.4454], ["Ca", 0.2236, 0.6886, 0.7577], ["Hf", 0.0254, 0.4923, 0.7781], ["Ca", 0.2404, 0.5117, 0.4649], ["O", 0.9034, 0.453, 0.8218], ["Ca", 0.1078, 0.2128, 0.5064], ["O", 0.0096, 0.7881, 0.631], ["Hf", 0.2356, 0.9844, 0.8136], ["Ca", 0.1948, 0.0071, 0.6988]]}, "definitions": "The barrier for holes is the channel's valence edge less the insulator's, and that for electrons is the insulator's conduction edge less the channel's. By our own rule, the glass's valence edge passes over one filled level for every 20 anions, which in oxides usually puts it 0.2 to 0.7 eV under the highest, and with nitrogen can put it further. Its conduction edge passes over up to as many empty levels that are spread over fewer than ten atoms.", "run_times": ["r²SCAN and HSE06 on the channel's crystal in our DFT code (8 atoms): 26 s on 16 vCPUs (Intel Xeon).", "melt, quench and vibrations of the glass with PET-MAD, 6 runs (105 atoms): 2,150 to 2,675 s each on 4 vCPUs (AMD EPYC).", "r²SCAN relaxation of the glass in our DFT code, 6 runs (105 atoms): 153 to 1,442 s each on 16 vCPUs (AMD EPYC, Intel Xeon).", "levels of the glass in our DFT code, once with HSE06 and twice with dielectric-dependent PBE0, 6 runs (105 atoms): 426 to 1,017 s each on 16 vCPUs (AMD EPYC, Intel Xeon).", "melt and quench of the insulator on the channel with PET-MAD, 10 runs (219 atoms): 526 to 1,757 s each on 16 vCPUs (AMD EPYC, Intel Xeon).", "r²SCAN relaxation of the stack in our DFT code, 10 runs (219 atoms): 156 to 546 s each on 16 vCPUs (AMD EPYC, Intel Xeon)."]}